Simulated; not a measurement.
{"formula": "Sr3Mg2As4", "space_group": "C2/m", "property": "electric field gradients and quadrupole couplings", "method": {"name": "r²SCAN+rVV10", "program": "dft", "known_error": "In our tests on 74 crystals, 83 quadrupole couplings of various elements lay typically 10% from the measured ones, and within 25% four times in five, though small ones can be far off."}, "notes": ["The gradients are for atoms at rest. Vzz is the tensor's principal value of largest size. A coupling is the size of eQVzz/h, for the isotope's tabulated quadrupole moment Q (Stone, IAEA, INDC(NDS)-0833, 2021). A site's number counts its element's sites in the structure's order."], "caution": "Some of these results are doubtful; see the notes after them.", "structure": {"cell": {"a": 16.299, "b": 4.422, "c": 7.064, "beta": 111.91}, "sites": [["Sr", "2a", 0, 0, 0], ["Sr", "4i", 0.1398, 0, 0.5617], ["Mg", "4i", 0.3246, 0, 0.021], ["As", "4i", 0.2084, 0, 0.2003], ["As", "4i", 0.4916, 0, 0.3165]], "relaxed_in": "r²SCAN+rVV10", "starting_structure": "a calculated one from the Alexandria database"}, "values": {"sites": {"Sr1": {"Vzz_1e21_V_per_m2": 5.35, "asymmetry": 0.53, "isotope": "87Sr", "quadrupole_coupling_size_MHz": 39.4, "highest_NQR_line_MHz": 6.42}, "Sr2": {"Vzz_1e21_V_per_m2": 1.08, "asymmetry": 0.71, "isotope": "87Sr", "quadrupole_coupling_size_MHz": 7.95, "highest_NQR_line_MHz": 1.27}, "Mg": {"Vzz_1e21_V_per_m2": -0.61, "asymmetry": 0.79, "isotope": "25Mg", "quadrupole_coupling_size_MHz": 2.94, "highest_NQR_line_MHz": 0.805}, "As1": {"Vzz_1e21_V_per_m2": -2.19, "asymmetry": 0.25, "Vzz_axis": "at 15° to its shortest bond (to Mg)", "isotope": "75As", "quadrupole_coupling_size_MHz": 16.5, "highest_NQR_line_MHz": 8.33}, "As2": {"Vzz_1e21_V_per_m2": 30.8, "asymmetry": 0.19, "Vzz_axis": "towards a neighbouring As", "isotope": "75As", "quadrupole_coupling_size_MHz": 232, "highest_NQR_line_MHz": 117}}}, "ground_state": {"method": "r²SCAN+rVV10", "program": "dft", "energy_above_hull_meV_per_atom": 41, "magnetic_order": "none"}, "notes_on_the_results": {"notes": ["By Löwdin's projections, As1's p orbital along the axis of Vzz holds 1.51 electrons, and the two across it 1.50 each on average; As2's p orbital along the axis of Vzz holds 0.97 electrons, and the two across it 1.49 each on average. These counts move charge from anions to cations, so they compare only between sites with like neighbours, and to about 0.03 electron. In our tests such counts followed large changes of a gradient, but not always those of about 10%.", "At Sr1, Sr2 and Mg, a coarser mesh of k-points may change the gradient by up to a quarter, or by 0.04 × 10²¹ V/m² where it is small.", "The remaining notes are on the crystal's structure and ground state.", "The ground state's bands, in r²SCAN+rVV10, touch or overlap only slightly, and that functional can close a real gap."]}, "run_times": {"this_property": ["r²SCAN+rVV10 single point with electric field gradients, 2 runs (9 atoms): 19 s (972 k-points) and 33 s (1,728 k-points) on 16 vCPUs (AMD EPYC).", "r²SCAN+rVV10 single point (9 atoms, 384 k-points): 16 s on 16 vCPUs (AMD EPYC).", "Together these used 18 vCPU-minutes."]}}